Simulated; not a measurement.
{"formula": "SrPtP", "space_group": "P2_13", "property": "plasma frequency and Fermi velocity", "method": {"name": "r²SCAN", "program": "The DFT code and BoltzTraP2 26.3.1", "known_error": "In our tests on 28 metals, its plasma frequencies missed the measured ones by 13% in the median and were mostly too high, most of all in the magnets Fe and FeSn, at 1.7 and 2.6 times the measured."}, "notes": ["BoltzTraP2 interpolated the bands from 60 irreducible k-points. The sums over the Fermi surface are at 300 K, without spin–orbit coupling. The plasma frequency is Drude's, unscreened. All electrons are taken to have one mean free path λ, which isn't calculated. Correlations that make electrons heavier are left out."], "caution": "Some of these results are doubtful; see the notes after them.", "structure": {"cell": {"a": 6.398}, "sites": [["Sr", "4a", 0.1031, 0.1031, 0.1031], ["Pt", "4a", 0.4076, 0.4076, 0.4076], ["P", "4a", 0.8239, 0.8239, 0.8239]], "relaxed_in": "r²SCAN", "starting_structure": "a calculated one from the Open Quantum Materials Database"}, "values": {"plasma_frequency_eV": 1.38, "rms_fermi_velocity_1e5_m_per_s": 2.67, "resistivity_times_mean_free_path_1e-16_ohm_m2": 77.6}, "ground_state": {"method": "r²SCAN", "program": "dft", "energy_above_hull_meV_per_atom": 0, "magnetic_order": "none"}, "notes_on_the_results": {"notes": ["On their own k-mesh, these sums have 0.22 states per eV and atom at the Fermi level.", "In this method it has few carriers, whose number rests on a slight overlap of the bands, so these figures are only rough."]}, "run_times": {"this_property": ["r²SCAN single point with band energies (12 atoms, 250 k-points, bands at 22 k-points): 39 s on 4 vCPUs (AMD EPYC).", "r²SCAN single point with band energies, 2 runs (12 atoms, 250 k-points): 12 s (bands at 60 k-points) and 40 s (bands at 320 k-points) on 16 vCPUs (AMD EPYC).", "BoltzTraP2, band interpolation and Boltzmann transport, 2 runs (12 atoms, 8 bands): 3 s (22 irreducible k-points) and 3 s (60 irreducible k-points) on 4 vCPUs (Intel Xeon).", "Together these used 17 vCPU-minutes."]}}